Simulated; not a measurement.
{"formula": "YVO4", "space_group": "P4/nbm", "property": "spin–orbit splittings at the band edges", "method": {"name": "r²SCAN with spin–orbit coupling", "program": "dft", "known_error": "In our tests on 11 semiconductors with no atom heavier than tellurium, r²SCAN's split-off energies were typically 5% under the measured ones (in Carrier and Wei, arXiv:cond-mat/0403409), while its gaps are usually too narrow, and its spin splittings have had only one test against measurement (Sakano et al., arXiv:1205.3005)."}, "notes": ["The bands, and so the gap, were made self-consistent with spin–orbit coupling, with no atom moved.", "The crystal has an inversion, which with time reversal keeps every level twofold, so no band's spins are split.", "The remaining notes are on the crystal's structure and ground state.", "In our tests on thirteen oxides of pentavalent V, the gap in r²SCAN was from 13% narrower than the measured one to 30% wider, and more often wider."], "values": {"r²SCAN_gap_without_the_coupling_eV": 2.63, "r²SCAN_gap_with_the_coupling_eV": 2.62, "valence_top_at": "Γ", "conduction_bottom_at": "Γ", "valence_spin_splitting_meV": 0, "valence_spin_splitting_coefficient_α_eV_Å": 0, "conduction_spin_splitting_meV": 0, "conduction_spin_splitting_coefficient_α_eV_Å": 0}, "measured": ["Measured on YVO4 (I41/amd): band gap 3.7 eV (phosphor host, Eu activated).", "Measured on YVO4 (zircon, I41/amd): band gap 3.8 eV (single crystal, optical absorption and reflectance).", "Measured on YVO4 (I41/amd): band gap 3.5 eV."], "structure": {"origin_choice": 2, "cell": {"a": 5.442, "c": 4.735}, "sites": [["Y", "2a", 0.25, 0.25, 0], ["V", "2d", 0.75, 0.25, 0.5], ["O", "8m", 0.0795, 0.9205, 0.2618]], "relaxed_in": "r²SCAN", "starting_structure": "a calculated one from the Open Quantum Materials Database"}, "ground_state": {"method": "r²SCAN", "program": "dft", "energy_above_hull_meV_per_atom": 77, "magnetic_order": "none"}, "notes_on_the_results": {"notes": ["Without the coupling, neither edge is a threefold level that lies clear of the other bands, so no split-off energy is given.", "The remaining notes are on the crystal's structure and ground state.", "The crystal's relaxation began in space group P2/c with 12 atoms in the primitive cell, and ended within 0.03 Å of the higher symmetry of space group P4/nbm.", "The crystal lies 77 meV per atom above another structure of this formula, a measured one (COD 9009764) in space group I4_1/amd."]}, "run_times": {"this_property": ["r²SCAN+SOC single point with band energies (12 atoms, 72 k-points, with a search for the band edges over many further k-points): 6 s on 16 vCPUs (AMD EPYC)."]}}